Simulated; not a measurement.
{"material": "monolayer PtSe₂ on NbS₂", "family": "contacts to monolayer semiconductors", "design": {"channel": "PtSe2", "contact": "NbS2", "face": null}, "system": "monolayer PtSe₂ on NbS₂", "channel": "PtSe₂", "contact": "NbS₂", "contact_structure": "2H", "contact_face": "(0001)", "method": "One unstrained sheet on a slab of the contact, relaxed in r²SCAN+rVV10 by our DFT code, with 0.1 eV of Gaussian smearing, from a structure that the learned potential PET-MAD had chosen and relaxed. The free sheet's HSE06 band edges, with spin–orbit shifts from r²SCAN in VASP, are placed by the electrostatic potential at the sheet's innermost atoms. The values are the cells' weighted mean.", "check_against_measurements": {"summary": "Against published spectra of 18 monolayers on clean conductors (such as those of Bruix et al.), hole barriers were 0.20 eV off (root mean square, and 0.64 at worst), and the change from one channel to another 0.13 eV off, while three monolayer transistors' electron barriers (Xing et al. and Liu et al.) were 0.16 to 0.63 eV under the calculated ones. The change from one contact to another is much less sure: in those spectra it was 0.23 eV off, no better than predicting no change (0.20), and in devices, mostly of thicker flakes that were calculated as one sheet, it was 0.34 eV off against 0.42, a gain that rests on one laboratory's series, with only 5 of 14 large calculated changes measured at half their size or more. One more measured contact gave no result, as its relaxation didn't settle. A later comparison, with one spectrum each of MoSSe, WSSe, PtTe₂, phosphorene, arsenene and PbI₂ (such as that of Sakano et al.), was worse: their hole barriers were 0.38 eV off (0.73 for phosphorene), and a change of channel 0.41 eV, against 0.73 for predicting none. Beyond those, only the dichalcogenides of Mo and W, PtSe₂, InSe and GaSe were compared. The other properties, the metallic compounds and most of the other contacts weren't.", "properties": {"electron barrier": {"bar": "missed, with an error of 0.23 eV in a change of contact in spectra, against 0.20 for predicting no change, though it met the bar in devices and, over all the spectra, for a change of channel", "least_change_taken_as_resolved": "0.45 eV"}, "hole barrier": {"bar": "missed, with an error of 0.23 eV in a change of contact in spectra, against 0.20 for predicting no change, though it met the bar in devices and, over all the spectra, for a change of channel", "least_change_taken_as_resolved": "0.45 eV"}}, "failed": {"a barrier's change between two contacts, against spectra": "an error in a change of 0.23 eV, against a bar of 0.40 and 0.20 for predicting no change, though it beat that against devices"}}, "limits": "This is an ideal, clean and static contact to an undoped sheet, unlike a metal that is evaporated straight onto one. The free sheet's edges are moved rigidly, which leaves out the contact's screening of the gap and the mixing of their states. Barriers read from transistors can be far lower. Only pure Fe, Co and Ni have spin, and no charge density wave is looked for, though a contact's free top layer can relax into one. The sheet can shift one thin slab's work function by up to about 0.3 eV.", "definitions": "The electron barrier is the sheet's conduction edge less the Fermi level, and the hole barrier the Fermi level less its valence edge. The spacing is between the two facing planes of atoms. The work of separation parts the two without letting either relax.", "free_sheet": {"structure": "1T", "lattice_A": [3.684, 3.684], "ionisation_energy_eV": 5.874, "electron_affinity_eV": 4.133}, "values": {"electron_barrier_eV": 1.575, "hole_barrier_eV": 0.167, "work_function_of_slab_underside_eV": 6.305, "vacuum_level_change_on_adding_sheet_eV": -0.601, "rigid_work_of_separation_J_per_m2": 0.311, "spacing_between_outer_planes_A": 3.194}, "cells": [{"contact_thickness": "2 layers", "contact_strains": [-0.0053, -0.0053], "area_A2": 152.83, "weight": 0.704, "values": {"electron_barrier_eV": 1.561, "hole_barrier_eV": 0.18, "work_function_of_slab_underside_eV": 6.296, "vacuum_level_change_on_adding_sheet_eV": -0.605, "rigid_work_of_separation_J_per_m2": 0.315, "spacing_between_outer_planes_A": 3.189}, "largest_force_eV_per_A": 0.029, "structure_from_learned_potential": {"cell_A": [[-3.684, 12.763, 0.0], [-9.211, -9.572, 0.0], [0.0, 0.0, 29.09]], "symbols": ["Pt", "Se", "Se", "Pt", "Se", "Se", "Pt", "Se", "Se", "Pt", "Se", "Se", "Pt", "Se", "Se", "Pt", "Se", "Se", "Pt", "Se", "Se", "Pt", "Se", "Se", "Pt", "Se", "Se", "Pt", "Se", "Se", "Pt", "Se", "Se", "Pt", "Se", "Se", "Pt", "Se", "Se", "S", "S", "S", "S", "S", "S", "S", "S", "S", "S", "S", "S", "S", "S", "S", "S", "Nb", "Nb", "Nb", "Nb", "Nb", "Nb", "Nb", "Nb", "Nb", "Nb", "Nb", "Nb", "Nb", "Nb", "Nb", "Nb", "S", "S", "S", "S", "S", "S", "S", "S", "S", "S", "S", "S", "S", "S", "S", "S", "S", "S", "S", "S", "S", "S", "S", "S", "S", "S", "S", "S", "S", "S", "S", "S", "Nb", "Nb", "Nb", "Nb", "Nb", "Nb", "Nb", "Nb", "Nb", "Nb", "Nb", "Nb", "Nb", "Nb", "Nb", "Nb", "S", "S", "S", "S", "S", "S", "S", "S", "S", "S", "S", "S", "S", "S", "S", "S"], "positions_A": [[-12.385, -6.602, 20.712], [-12.386, -4.482, 22.055], [-10.552, -5.513, 19.395], [-14.221, -3.421, 20.707], [-14.22, -1.303, 22.051], [-12.371, -2.347, 19.404], [-16.046, -0.238, 20.694], [-16.052, 1.888, 22.032], [-14.183, 0.832, 19.398], [-10.538, -3.41, 20.738], [-10.535, -1.293, 22.09], [-8.704, -2.352, 19.4], [-12.368, -0.231, 20.742], [-12.373, 1.906, 22.058], [-10.536, 0.821, 19.403], [-14.207, 2.965, 20.713], [-14.215, 5.103, 22.031], [-12.375, 4.041, 19.382], [-8.7, -0.238, 20.739], [-8.703, 1.901, 22.048], [-6.87, 0.804, 19.398], [-10.536, 2.961, 20.705], [-10.534, 5.103, 22.009], [-8.712, 4.008, 19.358], [-12.376, 6.169, 20.689], [-12.368, 8.285, 22.043], [-10.537, 7.235, 19.354], [-5.008, -0.241, 20.71], [-5.02, 1.894, 22.032], [-3.163, 0.836, 19.407], [-6.865, 2.952, 20.695], [-6.866, 5.083, 22.011], [-5.027, 4.02, 19.387], [-8.693, 6.15, 20.661], [-8.682, 8.269, 22.008], [-6.832, 7.207, 19.359], [-10.532, 9.342, 20.699], [-10.529, 11.461, 22.052], [-8.675, 10.395, 19.382], [-2.776, 9.578, 16.304], [-5.059, 7.187, 16.315], [-1.83, 6.368, 16.3], [-7.34, 4.793, 16.331], [-4.108, 3.975, 16.246], [-0.922, 3.156, 16.254], [-9.663, 2.397, 16.314], [-6.414, 1.622, 16.247], [-3.227, 0.803, 16.19], [-0.031, -0.016, 16.258], [-8.739, -0.776, 16.299], [-5.531, -1.55, 16.253], [-2.335, -2.369, 16.259], [-7.834, -3.985, 16.318], [-4.617, -4.761, 16.339], [-6.917, -7.195, 16.339], [-3.218, 7.71, 14.746], [-5.52, 5.328, 14.742], [-2.28, 4.525, 14.698], [-7.831, 2.943, 14.739], [-4.604, 2.143, 14.65], [-1.368, 1.322, 14.658], [-10.134, 0.536, 14.744], [-6.92, -0.249, 14.698], [-3.695, -1.069, 14.658], [-4.149, 10.886, 14.708], [-9.206, -2.655, 14.744], [-5.993, -3.455, 14.75], [-6.456, 8.503, 14.749], [-8.275, -5.854, 14.747], [-8.749, 6.119, 14.791], [-11.048, 3.719, 14.75], [-2.755, 9.559, 13.172], [-5.065, 7.186, 13.187], [-1.834, 6.401, 13.168], [-7.378, 4.808, 13.201], [-4.142, 4.023, 13.136], [-0.895, 3.204, 13.14], [-9.675, 2.394, 13.186], [-6.476, 1.612, 13.135], [-3.224, 0.797, 13.097], [0.026, -0.02, 13.144], [-8.773, -0.798, 13.168], [-5.557, -1.61, 13.142], [-2.302, -2.422, 13.144], [-7.831, -3.988, 13.189], [-4.616, -4.798, 13.207], [-6.892, -7.18, 13.206], [-10.593, -1.33, 10.124], [-3.684, 5.85, 10.124], [-9.672, -4.52, 10.124], [-5.987, 3.457, 10.124], [-2.763, 2.659, 10.124], [-8.751, -7.711, 10.124], [-8.29, 1.064, 10.124], [-5.066, 0.266, 10.124], [-1.842, -0.532, 10.124], [-11.514, 1.861, 10.124], [-7.369, -2.127, 10.124], [-4.145, -2.925, 10.124], [-4.606, 9.041, 10.124], [-6.448, -5.318, 10.124], [-6.908, 6.648, 10.124], [-9.211, 4.254, 10.124], [-3.224, 7.711, 8.566], [-5.527, 5.318, 8.566], [-2.303, 4.52, 8.566], [-7.829, 2.925, 8.566], [-4.606, 2.127, 8.566], [-1.382, 1.33, 8.566], [-10.132, 0.532, 8.566], [-6.908, -0.266, 8.566], [-3.684, -1.064, 8.566], [-4.145, 10.902, 8.566], [-9.211, -2.659, 8.566], [-5.987, -3.457, 8.566], [-6.448, 8.509, 8.566], [-8.29, -5.85, 8.566], [-8.751, 6.116, 8.566], [-11.053, 3.723, 8.566], [-10.593, -1.33, 7.0], [-3.684, 5.85, 7.0], [-9.672, -4.52, 7.0], [-5.987, 3.457, 7.0], [-2.763, 2.659, 7.0], [-8.751, -7.711, 7.0], [-8.29, 1.064, 7.0], [-5.066, 0.266, 7.0], [-1.842, -0.532, 7.0], [-11.514, 1.861, 7.0], [-7.369, -2.127, 7.0], [-4.145, -2.925, 7.0], [-4.606, 9.041, 7.0], [-6.448, -5.318, 7.0], [-6.908, 6.648, 7.0], [-9.211, 4.254, 7.0]]}, "structure_after_dft": {"cell_A": [[-3.684, 12.763, 0.0], [-9.211, -9.572, 0.0], [0.0, 0.0, 29.09]], "symbols": ["Pt", "Se", "Se", "Pt", "Se", "Se", "Pt", "Se", "Se", "Pt", "Se", "Se", "Pt", "Se", "Se", "Pt", "Se", "Se", "Pt", "Se", "Se", "Pt", "Se", "Se", "Pt", "Se", "Se", "Pt", "Se", "Se", "Pt", "Se", "Se", "Pt", "Se", "Se", "Pt", "Se", "Se", "S", "S", "S", "S", "S", "S", "S", "S", "S", "S", "S", "S", "S", "S", "S", "S", "Nb", "Nb", "Nb", "Nb", "Nb", "Nb", "Nb", "Nb", "Nb", "Nb", "Nb", "Nb", "Nb", "Nb", "Nb", "Nb", "S", "S", "S", "S", "S", "S", "S", "S", "S", "S", "S", "S", "S", "S", "S", "S", "S", "S", "S", "S", "S", "S", "S", "S", "S", "S", "S", "S", "S", "S", "S", "S", "Nb", "Nb", "Nb", "Nb", "Nb", "Nb", "Nb", "Nb", "Nb", "Nb", "Nb", "Nb", "Nb", "Nb", "Nb", "Nb", "S", "S", "S", "S", "S", "S", "S", "S", "S", "S", "S", "S", "S", "S", "S", "S"], "positions_A": [[-12.386, -6.609, 20.729], [-12.387, -4.483, 22.06], [-10.551, -5.529, 19.41], [-14.224, -3.424, 20.719], [-14.221, -1.304, 22.055], [-12.377, -2.354, 19.408], [-16.054, -0.238, 20.714], [-16.057, 1.887, 22.049], [-14.198, 0.832, 19.41], [-10.542, -3.416, 20.739], [-10.538, -1.296, 22.077], [-8.703, -2.358, 19.406], [-12.373, -0.234, 20.741], [-12.375, 1.899, 22.06], [-10.538, 0.823, 19.407], [-14.215, 2.961, 20.729], [-14.219, 5.096, 22.048], [-12.38, 4.033, 19.401], [-8.701, -0.24, 20.739], [-8.706, 1.896, 22.054], [-6.865, 0.81, 19.412], [-10.539, 2.958, 20.717], [-10.536, 5.095, 22.028], [-8.706, 4.01, 19.38], [-12.381, 6.16, 20.711], [-12.374, 8.282, 22.05], [-10.541, 7.224, 19.377], [-5.011, -0.24, 20.728], [-5.021, 1.892, 22.05], [-3.168, 0.832, 19.418], [-6.864, 2.951, 20.715], [-6.865, 5.083, 22.031], [-5.024, 4.017, 19.405], [-8.696, 6.148, 20.689], [-8.689, 8.268, 22.028], [-6.841, 7.209, 19.38], [-10.537, 9.339, 20.714], [-10.536, 11.458, 22.057], [-8.683, 10.397, 19.402], [-2.784, 9.577, 16.236], [-5.06, 7.18, 16.189], [-1.836, 6.359, 16.233], [-7.358, 4.798, 16.249], [-4.107, 3.982, 16.203], [-0.932, 3.174, 16.208], [-9.669, 2.389, 16.189], [-6.432, 1.596, 16.203], [-3.227, 0.797, 16.118], [-0.023, -0.032, 16.211], [-8.736, -0.78, 16.233], [-5.544, -1.561, 16.208], [-2.312, -2.381, 16.21], [-7.836, -3.989, 16.192], [-4.619, -4.786, 16.253], [-6.902, -7.194, 16.253], [-3.162, 7.723, 14.661], [-5.533, 5.262, 14.661], [-2.287, 4.518, 14.64], [-7.779, 2.951, 14.662], [-4.644, 2.174, 14.62], [-1.32, 1.334, 14.624], [-10.154, 0.474, 14.661], [-6.915, -0.252, 14.64], [-3.708, -1.122, 14.624], [-4.156, 10.887, 14.644], [-9.251, -2.611, 14.662], [-5.938, -3.438, 14.668], [-6.494, 8.54, 14.666], [-8.295, -5.91, 14.667], [-8.751, 6.114, 14.693], [-11.098, 3.755, 14.666], [-2.773, 9.573, 13.085], [-5.065, 7.182, 13.144], [-1.837, 6.373, 13.084], [-7.381, 4.808, 13.102], [-4.125, 4.008, 13.066], [-0.913, 3.2, 13.07], [-9.671, 2.392, 13.144], [-6.462, 1.595, 13.066], [-3.224, 0.795, 13.092], [0.008, -0.029, 13.071], [-8.747, -0.791, 13.084], [-5.555, -1.592, 13.07], [-2.297, -2.407, 13.072], [-7.832, -3.991, 13.148], [-4.619, -4.807, 13.106], [-6.885, -7.181, 13.106], [-10.593, -1.33, 10.179], [-3.684, 5.85, 10.179], [-9.672, -4.52, 10.179], [-5.987, 3.457, 10.179], [-2.763, 2.659, 10.179], [-8.751, -7.711, 10.179], [-8.29, 1.064, 10.179], [-5.066, 0.266, 10.179], [-1.842, -0.532, 10.179], [-11.514, 1.861, 10.179], [-7.369, -2.127, 10.179], [-4.145, -2.925, 10.179], [-4.606, 9.041, 10.179], [-6.448, -5.318, 10.179], [-6.908, 6.648, 10.179], [-9.211, 4.254, 10.179], [-3.224, 7.711, 8.626], [-5.527, 5.318, 8.626], [-2.303, 4.52, 8.626], [-7.829, 2.925, 8.626], [-4.606, 2.127, 8.626], [-1.382, 1.33, 8.626], [-10.132, 0.532, 8.626], [-6.908, -0.266, 8.626], [-3.684, -1.064, 8.626], [-4.145, 10.902, 8.626], [-9.211, -2.659, 8.626], [-5.987, -3.457, 8.626], [-6.448, 8.509, 8.626], [-8.29, -5.85, 8.626], [-8.751, 6.116, 8.626], [-11.053, 3.723, 8.626], [-10.593, -1.33, 7.059], [-3.684, 5.85, 7.059], [-9.672, -4.52, 7.059], [-5.987, 3.457, 7.059], [-2.763, 2.659, 7.059], [-8.751, -7.711, 7.059], [-8.29, 1.064, 7.059], [-5.066, 0.266, 7.059], [-1.842, -0.532, 7.059], [-11.514, 1.861, 7.059], [-7.369, -2.127, 7.059], [-4.145, -2.925, 7.059], [-4.606, 9.041, 7.059], [-6.448, -5.318, 7.059], [-6.908, 6.648, 7.059], [-9.211, 4.254, 7.059]]}}, {"contact_thickness": "2 layers", "contact_strains": [0.0126, 0.0126], "area_A2": 188.1, "weight": 0.296, "values": {"electron_barrier_eV": 1.606, "hole_barrier_eV": 0.135, "work_function_of_slab_underside_eV": 6.327, "vacuum_level_change_on_adding_sheet_eV": -0.592, "rigid_work_of_separation_J_per_m2": 0.301, "spacing_between_outer_planes_A": 3.206}, "largest_force_eV_per_A": 0.024, "structure_from_learned_potential": {"cell_A": [[14.738, 0.0, 0.0], [-7.369, 12.763, 0.0], [0.0, 0.0, 28.916]], "symbols": ["Pt", "Se", "Se", "Pt", "Se", "Se", "Pt", "Se", "Se", "Pt", "Se", "Se", "Pt", "Se", "Se", "Pt", "Se", "Se", "Pt", "Se", "Se", "Pt", "Se", "Se", "Pt", "Se", "Se", "Pt", "Se", "Se", "Pt", "Se", "Se", "Pt", "Se", "Se", "Pt", "Se", "Se", "Pt", "Se", "Se", "Pt", "Se", "Se", "Pt", "Se", "Se", "S", "S", "S", "S", "S", "S", "S", "S", "S", "S", "S", "S", "S", "S", "S", "S", "S", "S", "S", "Nb", "Nb", "Nb", "Nb", "Nb", "Nb", "Nb", "Nb", "Nb", "Nb", "Nb", "Nb", "Nb", "Nb", "Nb", "Nb", "Nb", "Nb", "Nb", "S", "S", "S", "S", "S", "S", "S", "S", "S", "S", "S", "S", "S", "S", "S", "S", "S", "S", "S", "S", "S", "S", "S", "S", "S", "S", "S", "S", "S", "S", "S", "S", "S", "S", "S", "S", "S", "S", "Nb", "Nb", "Nb", "Nb", "Nb", "Nb", "Nb", "Nb", "Nb", "Nb", "Nb", "Nb", "Nb", "Nb", "Nb", "Nb", "Nb", "Nb", "Nb", "S", "S", "S", "S", "S", "S", "S", "S", "S", "S", "S", "S", "S", "S", "S", "S", "S", "S", "S"], "positions_A": [[7.406, 3.442, 20.56], [7.4, 5.567, 21.896], [9.244, 4.505, 19.227], [5.557, 6.639, 20.575], [5.551, 8.766, 21.914], [7.394, 7.702, 19.245], [3.72, 9.822, 20.556], [3.724, 11.947, 21.892], [5.58, 10.884, 19.247], [1.87, 13.008, 20.575], [1.875, 15.142, 21.894], [3.698, 14.075, 19.258], [11.084, 3.445, 20.562], [11.086, 5.57, 21.895], [12.94, 4.506, 19.246], [9.242, 6.627, 20.562], [9.251, 8.751, 21.902], [11.095, 7.683, 19.258], [7.403, 9.821, 20.582], [7.406, 11.963, 21.887], [9.222, 10.871, 19.234], [5.561, 13.018, 20.557], [5.546, 15.139, 21.904], [7.397, 14.104, 19.236], [14.769, 3.441, 20.585], [14.779, 5.574, 21.914], [16.597, 4.487, 19.248], [12.936, 6.631, 20.574], [12.925, 8.767, 21.892], [14.768, 7.701, 19.237], [11.081, 9.823, 20.557], [11.071, 11.949, 21.888], [12.92, 10.906, 19.246], [9.244, 13.013, 20.541], [9.252, 15.129, 21.89], [11.109, 14.067, 19.237], [18.458, 3.437, 20.558], [18.447, 5.564, 21.892], [20.301, 4.522, 19.258], [16.611, 6.63, 20.556], [16.612, 8.76, 21.877], [18.452, 7.692, 19.237], [14.77, 9.825, 20.557], [14.769, 11.94, 21.916], [16.615, 10.886, 19.238], [12.93, 13.015, 20.584], [12.932, 15.152, 21.902], [14.766, 14.067, 19.245], [-4.273, 11.436, 16.158], [-3.91, 8.084, 16.119], [-1.173, 10.067, 16.143], [1.527, 12.116, 16.151], [-0.81, 6.715, 16.151], [1.916, 8.741, 16.168], [4.609, 10.755, 16.138], [-0.408, 3.363, 16.167], [2.314, 5.402, 16.139], [5.032, 7.393, 16.156], [7.737, 9.418, 16.166], [-0.022, -0.01, 16.157], [2.676, 2.035, 16.155], [5.402, 4.024, 16.121], [8.122, 6.047, 16.16], [5.788, 0.68, 16.166], [8.516, 2.698, 16.159], [11.216, 4.714, 16.159], [11.629, 1.354, 16.122], [-3.115, 9.875, 14.6], [-2.737, 6.496, 14.605], [-0.014, 8.51, 14.607], [2.682, 10.533, 14.607], [0.362, 5.155, 14.613], [3.089, 7.186, 14.607], [5.802, 9.188, 14.615], [0.749, 1.8, 14.614], [3.459, 3.816, 14.6], [6.192, 5.836, 14.606], [8.883, 7.846, 14.606], [-6.222, 11.202, 14.614], [3.86, 0.463, 14.615], [6.579, 2.46, 14.605], [9.287, 4.488, 14.608], [-0.411, 11.882, 14.615], [9.672, 1.134, 14.604], [12.399, 3.158, 14.606], [5.417, 12.54, 14.6], [-4.283, 11.437, 13.069], [-3.901, 8.074, 13.065], [-1.174, 10.085, 13.066], [1.527, 12.105, 13.068], [-0.796, 6.722, 13.067], [1.92, 8.742, 13.066], [4.63, 10.752, 13.067], [-0.404, 3.368, 13.069], [2.305, 5.392, 13.066], [5.029, 7.401, 13.068], [7.735, 9.418, 13.07], [-0.014, 0.004, 13.069], [2.688, 2.024, 13.07], [5.412, 4.036, 13.064], [8.125, 6.053, 13.066], [5.796, 0.678, 13.07], [8.515, 2.698, 13.065], [11.226, 4.713, 13.066], [11.622, 1.356, 13.064], [-2.327, 11.644, 10.087], [-1.939, 8.285, 10.087], [0.776, 10.3, 10.087], [3.49, 12.316, 10.087], [1.164, 6.941, 10.087], [3.878, 8.957, 10.087], [6.593, 10.972, 10.087], [1.551, 3.583, 10.087], [4.266, 5.598, 10.087], [6.981, 7.613, 10.087], [-5.042, 9.628, 10.087], [1.939, 0.224, 10.087], [4.654, 2.239, 10.087], [7.369, 4.254, 10.087], [10.084, 6.27, 10.087], [7.757, 0.896, 10.087], [10.472, 2.911, 10.087], [-1.551, 4.926, 10.087], [13.574, 1.567, 10.087], [-3.103, 9.852, 8.549], [-2.715, 6.494, 8.549], [0.0, 8.509, 8.549], [2.715, 10.524, 8.549], [0.388, 5.15, 8.549], [3.103, 7.165, 8.549], [5.818, 9.181, 8.549], [0.776, 1.791, 8.549], [3.49, 3.807, 8.549], [6.205, 5.822, 8.549], [8.92, 7.837, 8.549], [-6.205, 11.196, 8.549], [3.878, 0.448, 8.549], [6.593, 2.463, 8.549], [9.308, 4.478, 8.549], [-0.388, 11.868, 8.549], [9.696, 1.12, 8.549], [12.411, 3.135, 8.549], [5.43, 12.539, 8.549], [-2.327, 11.644, 7.0], [-1.939, 8.285, 7.0], [0.776, 10.3, 7.0], [3.49, 12.316, 7.0], [1.164, 6.941, 7.0], [3.878, 8.957, 7.0], [6.593, 10.972, 7.0], [1.551, 3.583, 7.0], [4.266, 5.598, 7.0], [6.981, 7.613, 7.0], [-5.042, 9.628, 7.0], [1.939, 0.224, 7.0], [4.654, 2.239, 7.0], [7.369, 4.254, 7.0], [10.084, 6.27, 7.0], [7.757, 0.896, 7.0], [10.472, 2.911, 7.0], [-1.551, 4.926, 7.0], [13.574, 1.567, 7.0]]}, "structure_after_dft": {"cell_A": [[14.738, 0.0, 0.0], [-7.369, 12.763, 0.0], [0.0, 0.0, 28.916]], "symbols": ["Pt", "Se", "Se", "Pt", "Se", "Se", "Pt", "Se", "Se", "Pt", "Se", "Se", "Pt", "Se", "Se", "Pt", "Se", "Se", "Pt", "Se", "Se", "Pt", "Se", "Se", "Pt", "Se", "Se", "Pt", "Se", "Se", "Pt", "Se", "Se", "Pt", "Se", "Se", "Pt", "Se", "Se", "Pt", "Se", "Se", "Pt", "Se", "Se", "Pt", "Se", "Se", "S", "S", "S", "S", "S", "S", "S", "S", "S", "S", "S", "S", "S", "S", "S", "S", "S", "S", "S", "Nb", "Nb", "Nb", "Nb", "Nb", "Nb", "Nb", "Nb", "Nb", "Nb", "Nb", "Nb", "Nb", "Nb", "Nb", "Nb", "Nb", "Nb", "Nb", "S", "S", "S", "S", "S", "S", "S", "S", "S", "S", "S", "S", "S", "S", "S", "S", "S", "S", "S", "S", "S", "S", "S", "S", "S", "S", "S", "S", "S", "S", "S", "S", "S", "S", "S", "S", "S", "S", "Nb", "Nb", "Nb", "Nb", "Nb", "Nb", "Nb", "Nb", "Nb", "Nb", "Nb", "Nb", "Nb", "Nb", "Nb", "Nb", "Nb", "Nb", "Nb", "S", "S", "S", "S", "S", "S", "S", "S", "S", "S", "S", "S", "S", "S", "S", "S", "S", "S", "S"], "positions_A": [[7.401, 3.439, 20.604], [7.398, 5.564, 21.935], [9.241, 4.503, 19.276], [5.553, 6.635, 20.617], [5.552, 8.76, 21.952], [7.391, 7.698, 19.29], [3.716, 9.82, 20.609], [3.718, 11.947, 21.937], [5.571, 10.88, 19.296], [1.868, 13.006, 20.617], [1.872, 15.14, 21.934], [3.701, 14.072, 19.298], [11.081, 3.441, 20.605], [11.082, 5.566, 21.934], [12.934, 4.503, 19.29], [9.238, 6.627, 20.606], [9.247, 8.75, 21.942], [11.089, 7.685, 19.298], [7.4, 9.818, 20.624], [7.401, 11.956, 21.934], [9.226, 10.875, 19.284], [5.557, 13.014, 20.606], [5.545, 15.136, 21.943], [7.396, 14.092, 19.286], [14.764, 3.438, 20.627], [14.771, 5.57, 21.951], [16.596, 4.49, 19.295], [12.93, 6.63, 20.614], [12.921, 8.761, 21.937], [14.769, 7.699, 19.288], [11.08, 9.821, 20.605], [11.073, 11.946, 21.935], [12.921, 10.9, 19.295], [9.24, 13.011, 20.597], [9.246, 15.131, 21.936], [11.099, 14.067, 19.286], [18.452, 3.437, 20.605], [18.447, 5.562, 21.937], [20.295, 4.516, 19.298], [16.608, 6.628, 20.608], [16.609, 8.756, 21.932], [18.448, 7.693, 19.288], [14.766, 9.823, 20.611], [14.768, 11.943, 21.954], [16.61, 10.88, 19.29], [12.926, 13.014, 20.626], [12.928, 15.149, 21.941], [14.765, 14.066, 19.29], [-4.284, 11.427, 16.089], [-3.881, 8.068, 16.021], [-1.151, 10.066, 16.075], [1.56, 12.092, 16.08], [-0.783, 6.73, 16.084], [1.935, 8.729, 16.121], [4.638, 10.745, 16.058], [-0.386, 3.354, 16.127], [2.322, 5.392, 16.065], [5.031, 7.378, 16.092], [7.756, 9.414, 16.116], [0.015, 0.006, 16.091], [2.709, 1.996, 16.08], [5.421, 4.027, 16.026], [8.155, 6.033, 16.112], [5.809, 0.672, 16.12], [8.53, 2.707, 16.11], [11.226, 4.692, 16.108], [11.634, 1.342, 16.029], [-3.092, 9.908, 14.538], [-2.689, 6.426, 14.539], [0.031, 8.515, 14.542], [2.689, 10.486, 14.54], [0.341, 5.114, 14.55], [3.088, 7.199, 14.542], [5.852, 9.15, 14.55], [0.752, 1.829, 14.545], [3.443, 3.789, 14.537], [6.24, 5.879, 14.54], [8.847, 7.828, 14.545], [-6.232, 11.175, 14.544], [3.917, 0.433, 14.544], [6.624, 2.407, 14.545], [9.305, 4.48, 14.546], [-0.404, 11.905, 14.551], [9.628, 1.133, 14.538], [12.449, 3.192, 14.546], [5.472, 12.527, 14.538], [-4.293, 11.426, 13.0], [-3.879, 8.06, 13.032], [-1.154, 10.076, 13.008], [1.558, 12.081, 13.008], [-0.772, 6.734, 13.005], [1.935, 8.728, 12.977], [4.649, 10.743, 13.017], [-0.388, 3.356, 12.98], [2.315, 5.385, 13.014], [5.024, 7.385, 13.0], [7.756, 9.41, 12.989], [0.02, 0.014, 12.997], [2.715, 1.987, 13.005], [5.427, 4.035, 13.029], [8.157, 6.033, 12.988], [5.814, 0.672, 12.985], [8.528, 2.709, 12.988], [11.226, 4.689, 12.99], [11.625, 1.345, 13.028], [-2.327, 11.644, 10.087], [-1.939, 8.285, 10.087], [0.776, 10.3, 10.087], [3.49, 12.316, 10.087], [1.164, 6.941, 10.087], [3.878, 8.957, 10.087], [6.593, 10.972, 10.087], [1.551, 3.583, 10.087], [4.266, 5.598, 10.087], [6.981, 7.613, 10.087], [-5.042, 9.628, 10.087], [1.939, 0.224, 10.087], [4.654, 2.239, 10.087], [7.369, 4.254, 10.087], [10.084, 6.27, 10.087], [7.757, 0.896, 10.087], [10.472, 2.911, 10.087], [-1.551, 4.926, 10.087], [13.574, 1.567, 10.087], [-3.103, 9.852, 8.553], [-2.715, 6.494, 8.553], [0.0, 8.509, 8.553], [2.715, 10.524, 8.553], [0.388, 5.15, 8.553], [3.103, 7.165, 8.553], [5.818, 9.181, 8.553], [0.776, 1.791, 8.553], [3.49, 3.807, 8.553], [6.205, 5.822, 8.553], [8.92, 7.837, 8.553], [-6.205, 11.196, 8.553], [3.878, 0.448, 8.553], [6.593, 2.463, 8.553], [9.308, 4.478, 8.553], [-0.388, 11.868, 8.553], [9.696, 1.12, 8.553], [12.411, 3.135, 8.553], [5.43, 12.539, 8.553], [-2.327, 11.644, 7.004], [-1.939, 8.285, 7.004], [0.776, 10.3, 7.004], [3.49, 12.316, 7.004], [1.164, 6.941, 7.004], [3.878, 8.957, 7.004], [6.593, 10.972, 7.004], [1.551, 3.583, 7.004], [4.266, 5.598, 7.004], [6.981, 7.613, 7.004], [-5.042, 9.628, 7.004], [1.939, 0.224, 7.004], [4.654, 2.239, 7.004], [7.369, 4.254, 7.004], [10.084, 6.27, 7.004], [7.757, 0.896, 7.004], [10.472, 2.911, 7.004], [-1.551, 4.926, 7.004], [13.574, 1.567, 7.004]]}}], "notes_on_the_results": {"notes": ["in the first cell, the contact's top layer has distorted, by up to 0.09 Å, as in a charge density wave that fits this cell or by the sheet's pull, while the slab's bottom was held flat, so the barriers and the step in the vacuum level include any change that this makes in the contact", "in the second cell, the contact's top layer has distorted, by up to 0.07 Å, as in a charge density wave that fits this cell or by the sheet's pull, while the slab's bottom was held flat, so the barriers and the step in the vacuum level include any change that this makes in the contact"]}, "run_times": ["starting structure from the learned potential PET-MAD, 2 runs (135 to 162 atoms): 52 to 56 s each on 16 vCPUs (AMD EPYC).", "r²SCAN+rVV10 relaxation in our DFT code, 2 runs (135 to 162 atoms): 1,627 to 1,874 s each on 60 vCPUs (AMD EPYC).", "r²SCAN+rVV10 single point in our DFT code, 2 runs (135 to 162 atoms): 216 to 315 s each on 60 vCPUs (AMD EPYC, Intel Xeon).", "r²SCAN+rVV10 single points on the whole and its two parts in our DFT code, 2 runs (135 to 162 atoms): 200 to 308 s each on 60 vCPUs (AMD EPYC)."]}